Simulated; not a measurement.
{"title": "H(g) + H* → H₂(g), at a surface C atom on H-covered diamond(001)-2×1", "sort": "abstraction by a radical", "process": "epitaxy on diamond from the vapour, or its doping, pretreatment or contamination", "equation": "H(g) + H* → H₂(g)", "surface": "H-covered diamond(001)-2×1: rows of dimers, eight to a cell. Each dangling bond bears H. The site is a surface C atom. In the equation, * marks a group on the surface.", "molecules": ["atomic hydrogen"], "series": [{"series": "abstraction by a radical, as the crystal changes (reaction: H(g) + H* → H₂(g); face: (001)-2×1; cover of the other sites: H)", "what_changes": "the crystal", "here": "diamond, at a surface C atom"}, {"series": "abstraction by a radical, as the reaction changes (crystal: diamond; face: (001)-2×1; cover of the other sites: H; at a surface C atom)", "what_changes": "the reaction", "here": "H(g) + H* → H₂(g)"}, {"series": "abstraction by a radical, as the face changes (reaction: H(g) + H* → H₂(g); crystal: diamond; cover of the other sites: H; at a surface C atom)", "what_changes": "the face", "here": "(001)-2×1"}], "method": {"slab": "The slab has 7 atomic layers, and was built at the bulk's r²SCAN+rVV10 lattice constants. Its lowest two layers are held, as is the underside's ending of H on dimers. The top's reconstruction and cover were chosen, and weren't tested against others. For this record DFT relaxed all but the 48 held atoms of the slab's 144 (C₁₁₂H₃₂), in a periodic cell of 10.06 by 10.06 Å at 90° (1.01 nm²) that is 22.5 Å high.", "dft": "Plane-wave PAW DFT in our DFT code, with a cutoff of 510 eV (around which the plane waves fade out), a 2×2 mesh of k-points shifted from Γ by 0.5 and 0.5 of a step, Gaussian smearing of 0.02 eV and a dipole correction. Each gas is one molecule in a box, at the same cutoff. Structures were converged on r²SCAN+rVV10's own forces, to 0.03 eV/Å unless a doubt says otherwise, by our optimiser, in which a learned potential only chooses the next point. Each energy is then a single point with a search for lower electronic states, magnetic ones included. The values in HSE06-D3(BJ), rev-vdW-DF2, RPBE and ωB97M-V are such single points on r²SCAN+rVV10's structures, and not those methods' own minima or saddles. RPBE has no dispersion term, so can put a state that dispersion binds, as it does a large adsorbed molecule, far too high.", "search": "Paths were searched with the potential PET-MAD (PET-MAD-S 1.6, learned from r²SCAN without spin), with D3(BJ) added. From 1 choice of reacting atoms it relaxed 80 poses with the bonds half made, tried to climb from 2 of them to saddles, and drove the bonds from 10 other starts, and found 7 paths, repeats included. One of the lowest paths was then tried in DFT. Each saddle has a negative curvature in DFT, and was followed down on both sides. A lower path, or another reaction altogether, may exist. Any barrier between the gas and the path's start wasn't searched for in DFT.", "clusters": "A value “on a cluster” is the slab's in ωB97M-V, plus the named method's less ωB97M-V's on C4H11, which is cut from each structure around the reacting atoms, with H on its 8 cut bonds. A gas is its own cluster. Those runs are our DFT code's, all-electron and scalar-relativistic, with the functionals in x2c-TZVPPall with added diffuse functions, and with no counterpoise correction. CCSD(T) is on restricted Hartree–Fock orbitals, with a frozen core and frozen natural orbitals, in x2c-TZVPPall, and MP2 adds the step to x2c-QZVPPall with diffuse functions, without extrapolating. Whatever the cluster leaves out, such as most of a molecule's binding by dispersion, stays the hybrid's. As a test of the cut, the change from r²SCAN+rVV10 to ωB97M-V in the barrier differs by 0.02 eV between cluster and slab, or 15% of that value.", "zero_point_terms": "They are harmonic, from the vibrations of 7 atoms at and around the reacting bonds, with all the others held. Each is for r²SCAN+rVV10's own states, and needn't suit a method whose value is between others.", "warnings": "The optimiser's points go through the program's interface for dynamics, which can warn of a trajectory's energy whenever the search jumps to an unrelated structure. A real change of electronic state at a given structure shows against its single point, and is then listed as a doubt."}, "known_errors": ["This sort of step missed our check against measurements. Against 3 measured activation energies for an H atom to take hydrogen from silicon or diamond, with zero-point terms added and the lowest of our mechanisms for each, r²SCAN+rVV10 was off by 0.15 eV on average (131% of their mean size), and too low in each. Most of that error is diamond's, as silicon has almost no barrier.", "In 94 random steps of this kind, a second search with two to four times the tries found a path more than 0.1 eV lower, or one with no barrier, in 6, where barriers averaged 1.0 eV. Six slower ones hadn't ended, and neither search can find a mechanism that wasn't among its routes.", "On our structures, mostly of non-metals, VASP's single points repeated 133 of r²SCAN+rVV10's barriers to 0.008 eV on average (1% of their mean size), and 159 reaction energies to 0.012 eV (1%). A finer k-mesh moved such values by under 0.01 eV on average (under 1%), and by 0.17 eV at most.", "Energies are electronic ones, extrapolated to no smearing, with no zero-point, thermal or entropy terms and no spin–orbit coupling. They hold for this slab and coverage, and the slab's size wasn't varied for this case."], "reacting_bonds": {"site_and_mechanism": "the radical bonds to the H atom", "bonds_to_form": ["H145–H143"], "bonds_to_break": ["C6–H143"]}, "outcome": "One saddle was found on the path.", "values": [{"quantity": "barrier", "definition": "The energy of the saddle less that of the path's start. That minimum lies above the reactants apart in CCSD(T) on a cluster and ωB97M-V, so there the rise from the gas is larger.", "eV": {"r²SCAN+rVV10": 0.16, "CCSD(T) on a cluster": 0.38, "HSE06-D3(BJ)": 0.24, "rev-vdW-DF2": 0.1, "RPBE": 0.11, "ωB97M-V": 0.31}, "agreement": "The slab's 4 methods with dispersion span 0.21 eV, or 131% of r²SCAN+rVV10's value.", "zero_point_term_to_add_eV": {"r²SCAN+rVV10": -0.06}}, {"quantity": "saddle's energy from the gas", "definition": "The energy of the saddle less that of the reactants apart. It's negative where the saddle lies below the gas's level.", "eV": {"r²SCAN+rVV10": 0.07, "CCSD(T) on a cluster": 0.42, "HSE06-D3(BJ)": 0.25, "rev-vdW-DF2": -0.01, "RPBE": 0.2, "ωB97M-V": 0.39}, "agreement": "The slab's 4 methods with dispersion lie on both sides of zero, and span 0.40 eV. RPBE, without dispersion, has the same sign as r²SCAN+rVV10.", "zero_point_term_to_add_eV": {"r²SCAN+rVV10": -0.05}}, {"quantity": "reverse barrier", "definition": "The energy of the saddle less that of the path's end.", "eV": {"r²SCAN+rVV10": 0.23, "CCSD(T) on a cluster": 0.39, "HSE06-D3(BJ)": 0.22, "rev-vdW-DF2": 0.18, "RPBE": 0.33, "ωB97M-V": 0.34}, "agreement": "The slab's 4 methods with dispersion span 0.16 eV, or 70% of r²SCAN+rVV10's value.", "zero_point_term_to_add_eV": {"r²SCAN+rVV10": -0.05}}, {"quantity": "largest rise", "definition": "Each method's own largest rise from one state to a later one, between the reactants and the products, among the states that it calculated. In r²SCAN+rVV10 it's from the path's start to the saddle.", "eV": {"r²SCAN+rVV10": 0.16, "CCSD(T) on a cluster": 0.42, "HSE06-D3(BJ)": 0.25, "rev-vdW-DF2": 0.1, "RPBE": 0.2, "ωB97M-V": 0.39}, "agreement": "The slab's 4 methods with dispersion span 0.29 eV, or 181% of r²SCAN+rVV10's value.", "zero_point_term_to_add_eV": {"r²SCAN+rVV10": -0.06}}, {"quantity": "adsorption energy", "definition": "The energy of the path's start less that of the reactants apart. It's negative where the gas binds, before it reacts. Only places near the reacting sites were searched.", "eV": {"r²SCAN+rVV10": -0.09, "CCSD(T) on a cluster": 0.04, "HSE06-D3(BJ)": 0.01, "rev-vdW-DF2": -0.1, "RPBE": 0.09, "ωB97M-V": 0.08}, "agreement": "The slab's 4 methods with dispersion disagree on the sign, and span 0.18 eV. RPBE, without dispersion, has the opposite sign to r²SCAN+rVV10. CCSD(T) on a cluster has the opposite sign to r²SCAN+rVV10.", "zero_point_term_to_add_eV": {"r²SCAN+rVV10": 0.01}}, {"quantity": "reaction energy", "definition": "The energy of the products apart less that of the reactants apart. It's negative where the step releases energy. The surface after was relaxed from this path's end, and may not be in its lowest form.", "eV": {"r²SCAN+rVV10": -0.09, "CCSD(T) on a cluster": 0.1, "HSE06-D3(BJ)": 0.11, "rev-vdW-DF2": -0.12, "RPBE": -0.14, "ωB97M-V": 0.13}, "agreement": "The slab's 4 methods with dispersion disagree on the sign, and span 0.25 eV. RPBE, without dispersion, has the same sign as r²SCAN+rVV10. CCSD(T) on a cluster has the opposite sign to r²SCAN+rVV10.", "zero_point_term_to_add_eV": {"r²SCAN+rVV10": -0.07}}, {"quantity": "reaction energy before anything leaves", "definition": "The energy of the path's end less that of the reactants apart.", "eV": {"r²SCAN+rVV10": -0.16, "CCSD(T) on a cluster": 0.02, "HSE06-D3(BJ)": 0.03, "rev-vdW-DF2": -0.19, "RPBE": -0.13, "ωB97M-V": 0.05}, "agreement": "The slab's 4 methods with dispersion disagree on the sign, and span 0.24 eV, or 150% of r²SCAN+rVV10's value. RPBE, without dispersion, has the same sign as r²SCAN+rVV10.", "zero_point_term_to_add_eV": {"r²SCAN+rVV10": 0.0}}, {"quantity": "desorption energy of what leaves", "definition": "The energy of the products apart less that of the path's end. It includes the surface's relaxation afterwards, and no barrier to it was searched for.", "eV": {"r²SCAN+rVV10": 0.06, "CCSD(T) on a cluster": 0.07, "HSE06-D3(BJ)": 0.08, "rev-vdW-DF2": 0.08, "RPBE": -0.01, "ωB97M-V": 0.08}, "agreement": "The slab's 4 methods with dispersion agree on the sign, and span 0.02 eV.", "zero_point_term_to_add_eV": {"r²SCAN+rVV10": -0.07}}], "rate_constants": {"about": "log₁₀ of rates in s⁻¹ over one saddle at one site, by harmonic transition-state theory. Each takes its method's energies, and r²SCAN+rVV10's quantum vibrations of the atoms that the zero-point terms cover, with those under 50 cm⁻¹ raised to that. The spread is that of the methods with dispersion. It isn't the whole error, since tunnelling, other paths, anharmonic motion and the other atoms' entropy are left out. None is given where a barrier is too low for the theory, or from a molecule that the method binds by under 3kT. They haven't been checked against measurements, and aren't rates of growth or etching.", "tables": [{"of": "From the gas over the saddle. It's for a free site and an ideal gas at 1 Torr, and holds while adsorbed molecules mostly desorb again. None is given where they would mostly fill the site.", "rates": [{"celsius": 700, "log10_per_second": {"r²SCAN+rVV10": 5.4, "CCSD(T) on a cluster": 3.6, "HSE06-D3(BJ)": 4.5, "rev-vdW-DF2": null, "RPBE": 4.8, "ωB97M-V": 3.8}}, {"celsius": 900, "log10_per_second": {"r²SCAN+rVV10": 5.4, "CCSD(T) on a cluster": 4.0, "HSE06-D3(BJ)": 4.7, "rev-vdW-DF2": null, "RPBE": 4.9, "ωB97M-V": 4.1}}, {"celsius": 1100, "log10_per_second": {"r²SCAN+rVV10": null, "CCSD(T) on a cluster": 4.2, "HSE06-D3(BJ)": 4.9, "rev-vdW-DF2": null, "RPBE": 5.0, "ωB97M-V": 4.3}}]}]}, "notes": ["In the potential, 7 of the 7 paths that were found reached the product with no saddle."], "states": {"about": "All of these are r²SCAN+rVV10's, unless a key names another method. An atom's number is its place in the cell, and a bonded neighbour is any atom within about 1.3 times the sum of the covalent radii, which at a saddle can be a mere contact. Energies count from the surface before the step, with any arriving gas far away. An imaginary wavenumber is from DFT's curvature along a direction that the optimiser's model gave, so its size is a lower limit. Stiff vibrations are the harmonic ones above 1300 cm⁻¹, of the atoms around the reacting bonds alone. Atoms' moments are Hirshfeld's. A slab's gap and edges are those of the whole thin slab at its k-points, surface states and underside included, so they aren't the material's own. Those points omit Γ, so they can overstate even the slab's gap, and serve only to compare states. Where a molecule has no bound empty level, its LUMO is a state of its box. The dipole is the whole cell's, and is positive where its positive end is on top.", "in_order": [{"state": "the surface before the step", "is": "a minimum", "lengths_Å": {"C6–H143": 1.09}, "stiff_vibrations_per_cm": [3022, 3035], "bonded_neighbours_Å": {"C6": "H143 1.09, C22 1.54, C26 1.54, C7 1.63", "H143": "C6 1.09"}, "bader_charges_e": {"C6": 0.01, "H143": -0.03}, "gap_eV": {"r²SCAN+rVV10": 4.43, "HSE06-D3(BJ)": 4.77}, "band_edges_from_the_vacuum_eV": {"r²SCAN+rVV10": {"highest_filled": -4.69, "lowest_empty": -0.27}, "HSE06-D3(BJ)": {"highest_filled": -5.15, "lowest_empty": -0.38}}, "dipole_e_Å": 0.1}, {"state": "the arriving gas", "is": "an atom of H", "bonded_neighbours_Å": {"H145": "none"}, "bader_charges_e": {"H145": 0.0}, "moments_muB": {"molecule": 1.0, "H145": 1.0}}, {"state": "the path's start", "is": "a minimum", "energy_eV": -0.09, "lengths_Å": {"H145–H143": 1.67, "C6–H143": 1.11}, "stiff_vibrations_per_cm": [2761, 3030], "bonded_neighbours_Å": {"C6": "H143 1.11, C26 1.54, C22 1.54, C7 1.62", "H143": "C6 1.11", "H145": "none"}, "bader_charges_e": {"C6": -0.01, "H143": 0.0, "H145": -0.04}, "moments_muB": {"cell": 1.0, "H145": 0.79}, "gap_eV": {"r²SCAN+rVV10": 1.79, "HSE06-D3(BJ)": 2.94}, "dipole_e_Å": 0.02}, {"state": "the saddle", "is": "a saddle", "energy_eV": 0.07, "lengths_Å": {"H145–H143": 0.9, "C6–H143": 1.41}, "angles_deg": {"C6–H143–H145": 177}, "imaginary_wavenumber_per_cm": 911, "stiff_vibrations_per_cm": [1895, 3025], "bonded_neighbours_Å": {"C6": "C22 1.52, C26 1.52, C7 1.60", "H143": "H145 0.90", "H145": "H143 0.90"}, "bader_charges_e": {"C6": -0.09, "H143": 0.09, "H145": -0.13}, "moments_muB": {"cell": 1.0, "C6": 0.38, "H145": 0.32}, "gap_eV": {"r²SCAN+rVV10": 2.06, "HSE06-D3(BJ)": 2.79}, "dipole_e_Å": -0.08}, {"state": "the path's end", "is": "a minimum", "energy_eV": -0.16, "lengths_Å": {"H145–H143": 0.75, "C6–H143": 2.65}, "stiff_vibrations_per_cm": [3021, 4321], "bonded_neighbours_Å": {"C6": "C26 1.51, C22 1.51, C7 1.59", "H143": "H145 0.75", "H145": "H143 0.75"}, "bader_charges_e": {"C6": -0.09, "H143": 0.01, "H145": -0.03}, "moments_muB": {"cell": 1.0, "C6": 0.63}, "gap_eV": {"r²SCAN+rVV10": 2.6, "HSE06-D3(BJ)": 3.34}, "dipole_e_Å": 0.01}, {"state": "the surface after the step", "is": "a minimum", "stiff_vibrations_per_cm": [3022], "bonded_neighbours_Å": {"C6": "C22 1.51, C26 1.51, C7 1.59"}, "bader_charges_e": {"C6": -0.09}, "moments_muB": {"cell": 1.0, "C6": 0.65}, "gap_eV": {"r²SCAN+rVV10": 2.67, "HSE06-D3(BJ)": 3.39}, "band_edges_from_the_vacuum_eV": {"r²SCAN+rVV10": {"highest_filled": -4.4, "lowest_empty": -1.73}, "HSE06-D3(BJ)": {"highest_filled": -4.83, "lowest_empty": -1.44}}, "dipole_e_Å": 0.03}, {"state": "the leaving gas", "is": "a molecule of H₂", "lengths_Å": {"H145–H143": 0.74}, "stiff_vibrations_per_cm": [4431], "bonded_neighbours_Å": {"H143": "H145 0.74", "H145": "H143 0.74"}, "bader_charges_e": {"H143": 0.0, "H145": 0.0}, "homo_lumo_gap_eV": {"r²SCAN+rVV10": 10.91, "HSE06-D3(BJ)": 11.48}}]}, "structures": {"about": "Positions in Å of the reacting groups and the atoms that hold them, with the vacuum along +z. The slab is periodic in its plane, so two bonded atoms may be printed a cell apart. The minima and saddles are r²SCAN+rVV10's.", "the path's start": "C6 4.22 3.77 12.17; C7 5.84 3.77 12.18; C22 3.86 2.50 11.38; C26 3.86 5.05 11.38; H143 3.79 3.77 13.19; H145 3.05 3.71 14.69", "the saddle": "C6 4.24 3.77 12.12; C7 5.84 3.77 12.18; C22 3.85 2.50 11.39; C26 3.85 5.05 11.39; H143 3.73 3.77 13.44; H145 3.45 3.77 14.30", "the path's end": "C6 4.25 3.77 12.10; C7 5.83 3.77 12.18; C22 3.85 2.50 11.39; C26 3.85 5.04 11.39; H143 3.57 3.78 14.67; H145 3.42 3.78 15.40"}, "run_times": ["relaxations with the learned potential PET-MAD and D3(BJ) (144 atoms): 45 s on 8 vCPUs (AMD EPYC).", "search for the step's paths with the learned potential PET-MAD and D3(BJ) (145 atoms): 507 s on 16 vCPUs (Intel Xeon).", "r²SCAN+rVV10 relaxation in our DFT code, with the learned potential PET-MAD choosing the steps, 2 runs (143 to 144 atoms): 28 to 94 s each on 16 vCPUs (AMD EPYC).", "r²SCAN+rVV10 single point in our DFT code, with a search for lower electronic states, 5 runs (143 to 145 atoms): 63 to 124 s each on 16 vCPUs (AMD EPYC).", "r²SCAN+rVV10 relaxation of a molecule in our DFT code, with the learned potential PET-MAD choosing the steps, 2 runs (1 to 2 atoms): 15 to 35 s each on 8 vCPUs (AMD EPYC).", "r²SCAN+rVV10 single point of a molecule in our DFT code, with a search for lower electronic states, 2 runs (1 to 2 atoms): 17 to 34 s each on 8 vCPUs (AMD EPYC).", "r²SCAN+rVV10 search for saddles and their ends in our DFT code, with the learned potential PET-MAD choosing the steps (145 atoms): 852 s on 16 vCPUs (AMD EPYC).", "rev-vdW-DF2 single point of a molecule in our DFT code, with a search for lower electronic states, 2 runs (1 to 2 atoms): 10 to 12 s each on 8 vCPUs (AMD EPYC).", "RPBE single point of a molecule in our DFT code, with a search for lower electronic states, 2 runs (1 to 2 atoms): 6 to 7 s each on 8 vCPUs (AMD EPYC).", "HSE06-D3(BJ) single point of a molecule in our DFT code, with a search for lower electronic states, 2 runs (1 to 2 atoms): 8 to 11 s each on 8 vCPUs (AMD EPYC).", "ωB97M-V single point of a molecule in our DFT code, with a search for lower electronic states, 2 runs (1 to 2 atoms): 18 to 29 s each on 8 vCPUs (AMD EPYC).", "rev-vdW-DF2 single point in our DFT code, with a search for lower electronic states (144 atoms): 40 s on 16 vCPUs (AMD EPYC).", "RPBE single point in our DFT code, with a search for lower electronic states (144 atoms): 26 s on 16 vCPUs (AMD EPYC).", "HSE06-D3(BJ) single point in our DFT code, with a search for lower electronic states (144 atoms): 16 s on one H100.", "ωB97M-V single point in our DFT code, with a search for lower electronic states (144 atoms): 32 s on one H200.", "rev-vdW-DF2 single points on 4 structures in our DFT code, with a search for lower electronic states (145 atoms): 223 s on 16 vCPUs (AMD EPYC).", "RPBE single points on 4 structures in our DFT code, with a search for lower electronic states (145 atoms): 177 s on 16 vCPUs (AMD EPYC).", "HSE06-D3(BJ) single points on 4 structures in our DFT code, with a search for lower electronic states (145 atoms): 71 s on one H200.", "ωB97M-V single points on 4 structures in our DFT code, with a search for lower electronic states (145 atoms): 230 s on one H100.", "r²SCAN+rVV10 force constants by finite differences in our DFT code, 5 runs (143 to 145 atoms): 212 to 522 s each on 16 vCPUs (AMD EPYC).", "r²SCAN+rVV10 force constants by finite differences in our DFT code, 2 runs (1 to 2 atoms): 24 to 25 s each on 8 vCPUs (AMD EPYC).", "single points of a molecule or a capped cluster in HSE06-D3(BJ), ωB97M-V, r²SCAN+rVV10, in a triple-zeta basis, in our DFT code, 7 runs (1 to 15 atoms): 3 to 9 s each on 8 vCPUs (AMD EPYC).", "CCSD(T) of a molecule or a capped cluster in a triple-zeta basis, with MP2 in a quadruple-zeta one, in our DFT code, 7 runs (1 to 15 atoms): 2 to 169 s each on 8 vCPUs (AMD EPYC)."]}